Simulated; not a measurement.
{"formula": "CaSn2O4", "space_group": "Imma", "property": "point defect", "of": {"defect": "Sn vacancy", "site": ["Sn", "4e", 0, 0.25, 0.6297]}, "method": {"name": "r²SCAN supercell at one k-point, searched from several starting structures in PBEsol, corrected for its size, and set against HSE06's band edges", "program": "VASP 6.6.1, with our DFT code for the band edges and the permittivity, and pydefect 0.10.1 for the correction", "known_error": "This sort of defect wasn't checked systematically, but donors' levels deeper than 0.1 eV were 0.4 eV from measured ones on average, and anion vacancies' 0.6 eV; formation energies were 0.5 eV off for Schottky and Frenkel pairs, nearly all in halides, and a like calculation of neutral oxygen vacancies was 0.8 eV off."}, "notes": ["The remaining notes are on the crystal's structure and ground state.", "The gap in r²SCAN is typically 20 to 30% too narrow, by our tests."], "caution": "Some of these results are doubtful; see the notes after them.", "structure": {"cell": {"a": 6.241, "b": 7.549, "c": 9.138}, "sites": [["Ca", "4a", 0, 0, 0], ["Sn", "4c", 0.25, 0.25, 0.25], ["Sn", "4e", 0, 0.25, 0.6297], ["O", "8h", 0, 0.0687, 0.2475], ["O", "8i", 0.2452, 0.25, 0.0195]], "relaxed_in": "r²SCAN", "starting_structure": "a calculated one from the Alexandria database"}, "values": {"stable_charges": null, "transition_levels": null, "formation_energy_with_fermi_level_at_valence_band_top_eV": null, "formation_energy_with_fermi_level_in_mid_gap_eV": null}, "ground_state": {"method": "r²SCAN", "program": "our DFT code", "energy_above_hull_meV_per_atom": 119, "magnetic_order": "none"}, "notes_on_the_results": {"notes": ["Charges from +2 to −2 were calculated, in a supercell of 56 atoms whose images lie 9.8 Å apart. There, at one mean-value k-point, away from Γ, VASP relaxed 16 defect structures with PBEsol, and then, with r²SCAN, the best at each charge that the defect held. A relaxation stops, often at its first step in the second functional, once it is predicted to gain under 4 meV more in the first or 8 meV in the second, and that gain is counted. One that runs out of steps may have up to 50 meV left. The size correction (after Kumagai and Oba) uses a static permittivity of 11 to 21 by axis. Of two sites it is on the one that is lowest at a charge of 0, by 0.19 eV in PBEsol. Its other charges were started only there, and on another site its levels may differ.", "The band edges are HSE06's, by our DFT code, 2.4 eV apart. Aligned by the mean electrostatic potential, HSE06's valence-band top lies 0.35 eV below r²SCAN's, and its conduction-band bottom 0.19 eV above r²SCAN's, whose gap is 1.83 eV with the supercell's settings. These values leave out spin–orbit coupling, which hardly changes the ground state's gap. Unless it is said below, a deep level stays put while those edges move, so its depth changes by that edge's shift.", "The defect's levels aren't settled, since at a charge of +2 the whole cell rearranged. Started from the same rearrangement, the perfect supercell falls by 0.51 eV in PBEsol, so at the search's rough settings the crystal itself isn't stable.", "The study goes on without counting those runs of the defect, so none of the numbers below is settled. As the Fermi level rises through the gap, the defect's charge goes from 0 to −1, then −2. (0/−1) isn't settled: at a charge of 0, a further hole may well be held like the one before it, but this method can't show by how much. (−1/−2) isn't settled: at a charge of −1, its hole might trap itself in so polar a crystal, and no distortion that would trap it was calculated. It isn't known whether the defect can turn positive.", "At a charge of −2, its 2 nearest O (at first 2.09 Å away) move about 0.25 Å outwards.", "Formation energy, not settled: 1.81 eV with the Fermi level in mid-gap (3.90 eV or less at the valence-band top and −0.56 eV at the conduction-band bottom), under the conditions of growth that favour the defect most, with a chemical potential, counted from the element at 0 K, of 0.00 eV for Sn, in equilibrium with elemental Sn. Where the energy is below zero, the defect would form until it had moved the Fermi level. These energies put the crystal 119 meV per atom above its competing phases of other formulas, so it is taken as level with them, which narrows the chemical potentials' range or fixes them.", "At a charge of +2 and −2 at least one starting structure didn't settle, or rearranged the whole cell, and is left out.", "These further numbers aren't settled. Another state at a charge of +2 isn't counted, since the whole cell rearranged. If it is counted, then by r²SCAN's own states, at +2, 0 and −2, (+2/−2) lies 0.49 eV above the valence-band top. A rearranged cell's energy may include the 0.51 eV that the perfect supercell gains too. With a calculated band mass of 0.8 free-electron masses, a hydrogen-like model would bind the hole at a charge of −1 by roughly 0.22 eV.", "The remaining notes are on the crystal's structure and ground state.", "Learned potentials relaxed some other structures of this formula and put them higher, and DFT didn't calculate them, so one may still be lower."]}, "run_times": {"this_property": ["Our DFT code, r²SCAN single point (14 atoms, 45 k-points): 5 s on 4 vCPUs (Intel Xeon 6975P-C).", "Our DFT code, HSE06 single point with band energies (14 atoms, 45 k-points, bands at 3 k-points): 61 s on 16 vCPUs (AMD EPYC).", "Our DFT code, r²SCAN single point with band energies (14 atoms, 5×5×5 k-mesh, bands at 4 k-points): 32 s on 4 vCPUs (Intel Xeon).", "Our DFT code, r²SCAN DFPT Γ-point phonons, permittivity and Born charges with their ground state (14 atoms, 72 k-points, further k-points of its own for the field's response): 2.7 min on 4 vCPUs (Intel Xeon Platinum 8488C).", "pydefect, finite-size charge corrections, 15 runs: 2 to 3 s each on 4 vCPUs (AMD EPYC), summing to 34 s.", "Its runs, timed or not, include those on the perfect crystal, and any on an element, but not those behind its hull of competing phases."]}}